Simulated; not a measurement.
{"formula": "K2Ca(CO3)2", "space_group": "R-3m", "property": "the elastic constants, and the bulk, shear and Young's moduli", "method": {"name": "small strains, starting from the crystal as relaxed in rVV10", "program": "VASP 6.6.1", "run_in": "rVV10", "as_run": ["VASP strained the relaxed crystal, in rVV10."], "by_quantity": ["bulk modulus: rVV10, Hill's mean"], "in_general": "The cell is strained slightly along each independent direction, its atoms are relaxed, and the elastic constants are read from the stresses, in the ground state's own method and magnetic order. The moduli are Hill's means for a dense polycrystal at 0 K. They say how a perfect crystal gives at first, and nothing of when it yields or breaks. Our DFT code, VASP or ABINIT gives the forces and stresses, and our own scripts fit the constants to them. Outside our DFT code they also relax the atoms, and they correct VASP's stress for its cutoff."}, "notes": ["VASP strained the relaxed crystal, in rVV10."], "caution": "Some of these results are doubtful; see the notes after them.", "structure": {"cell": {"a": 5.406, "c": 17.902}, "sites": [["K", "6c", 0, 0, 0.2092], ["Ca", "3a", 0, 0, 0], ["C", "6c", 0, 0, 0.4127], ["O", "18h", 0.139, 0.861, 0.5868]], "relaxed_in": "rVV10", "starting_structure": "a measured one from the Crystallography Open Database"}, "values": {"bulk_modulus_in_GPa": 56, "shear_modulus_in_GPa": 23, "Young's_modulus_in_GPa": 62}, "notes_on_the_results": {"notes": ["Elastic constants in GPa (atoms relaxed under strains of about 1%, x along a and y in the plane of a and b): C₁₁ = 132, C₁₂ = 44.4, C₁₃ = 34.8, C₃₃ = 57.1, C₄₄ = 12.8, C₁₄ = −5.0.", "A polycrystal, by Hill's mean: bulk modulus 55.7 GPa, shear modulus 23.4 GPa, Young's modulus 61.6 GPa, Poisson's ratio 0.32. The crystal is so anisotropic that the mean is only a rough guide, since Reuss's and Voigt's bounds put the shear modulus between 19.3 and 27.6 GPa."]}, "run_times": {"this_calculation": ["The learned potential PET-OMat, finite-difference Hessian to precondition DFT's relaxation, 5 runs (11 atoms): 11 to 12 s each on 4 vCPUs (AMD EPYC), summing to 59 s.", "VASP, rVV10 relaxation in a fixed cell for the elastic constants, 5 runs (11 atoms, 162 k-points): from 1.8 min (2 steps) to 5.1 min (3 steps) on 16 vCPUs (AMD EPYC), summing to 19 min.", "Together these used 5.2 vCPU-hours."]}}